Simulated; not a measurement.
{"formula": "Ag6V2O5(AsO4)2", "space_group": "C2/c", "property": "refractive index and optical absorption", "method": {"name": "r²SCAN by independent particles, moved to HSE06's gap, without excitons, local fields, phonons or spin–orbit coupling", "program": "dft", "known_error": "In our tests on 54 crystals with direct gaps over 1.2 eV, it missed the refractive index measured below the gap by 3% on average, while Abbe numbers were about a quarter too high, and absorption near the edge was often only half the measured."}, "notes": ["The onsets share the error of HSE06's gap. In our tests on 25 oxides of early transition metals to which it gave 2 to 4 eV, HSE06 missed the measured gap, mostly an edge of absorption, by 0.4 eV on average, and was usually too wide.", "The remaining notes are on the crystal's structure and ground state.", "r²SCAN puts Cu's and Ag's filled d levels too high, so such a compound's gap is typically 0.8 to 1.5 eV too narrow, and can close."], "structure": {"cell": {"a": 18.804, "b": 5.377, "c": 12.987, "beta": 112.18}, "sites": [["Ag", "8f", 0.0014, 0.0222, 0.3887], ["Ag", "8f", 0.2002, 0.019, 0.457], ["Ag", "8f", 0.2069, 0.0181, 0.2021], ["V", "8f", 0.0912, 0.465, 0.7704], ["As", "8f", 0.1203, 0.5003, 0.5386], ["O", "4e", 0, 0.3753, 0.25], ["O", "8f", 0.0676, 0.4118, 0.1136], ["O", "8f", 0.0881, 0.3419, 0.9159], ["O", "8f", 0.1028, 0.1706, 0.7386], ["O", "8f", 0.1154, 0.1886, 0.5193], ["O", "8f", 0.1741, 0.3873, 0.3245], ["O", "8f", 0.2119, 0.4017, 0.1084]], "relaxed_in": "r²SCAN", "starting_structure": "a calculated one from the Materials Project"}, "values": {"refractive_index_at_long_wavelengths": 2.17, "electronic_permittivity": 4.72, "refractive_index_at_589_nm": 2.29, "refractive_index_at_589_nm_by_polarisation": {"along c": 2.21, "perpendicular to the bc plane": 2.31, "along b": 2.34}, "birefringence_at_long_wavelengths": 0.119, "birefringence_at_589_nm": 0.133, "abbe_number": null, "onset_of_direct_absorption_at_1_per_μm_eV": 2.77, "onset_above_band_gap_eV": 0.12, "onset_of_direct_absorption_at_10_per_μm_eV": 3.33, "direct_absorption_at_589_nm_per_μm": 0, "efficiency_of_an_ideal_solar_cell_0.5_μm_thick_by_direct_absorption_percent": 7.5}, "ground_state": {"method": "r²SCAN", "program": "dft", "energy_above_hull_meV_per_atom": 4, "magnetic_order": "none"}, "notes_on_the_results": {"notes": ["Every transition is moved up by 1.16 eV, which makes the least direct gap 2.65 eV, as in HSE06. That is also its band gap.", "The transition across r²SCAN's least direct gap, at Γ, is weak: its Kane energy 2|p|²/m is 0.02 eV, as a mean over polarisations. The first transition at that point whose mean Kane energy is 1 eV or more lies 2.98 eV higher.", "The polarisations' onsets lie close together: their spread, from where one reaches 1 per μm to where all do, is 0.06 eV.", "Up to 10 eV, the mean ε₂, smoothed, has peaks of 2.1 at 3.5 eV, 3.4 at 5.3 eV and 4.4 at 7.6 eV.", "The mean index rises by 0.1209 from 656 to 486 nm, for an Abbe number of 10.6, which doesn't count, since the crystal absorbs at or near those wavelengths.", "Sunlight (AM1.5G) offers 4.5 mA/cm² above the band gap of 2.65 eV, of which a film 500 nm thick on a mirror, with no reflection at its front, absorbs 3.5. With only the radiative loss of a perfect absorber with that gap, a film's efficiency would be 7.5%."]}, "run_times": {"this_property": ["HSE06 single point with band energies (46 atoms, 30 k-points, bands at 5 k-points): 92 s on 32 vCPUs (AMD EPYC).", "r²SCAN single point with independent-particle optics, 2 runs (46 atoms, 36 k-points): 42 s (1 k-point for the optics, 78 empty bands) and 27 min (152 empty bands) on 16 vCPUs (AMD EPYC).", "Together these used 8.2 vCPU-hours."]}}